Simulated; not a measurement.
{"formula": "BaVO3(IO3)", "space_group": "P1", "property": "band gap", "method": {"name": "HSE06, without phonons or spin–orbit coupling, but for the values that name the coupling", "program": "dft"}, "notes": ["The change that spin–orbit coupling makes to the gap is from HSE06 made self-consistent with it.", "Coordinates of k are in the reciprocal axes of the conventional cell."], "values": {"band_gap_eV": 4.03, "gap_type": "indirect", "valence_top_at": "zone-boundary point k = (0, 0.5, −0.5)", "conduction_bottom_at": "zone-boundary point k = (0, 0, 0.5)", "least_direct_gap_eV": 4.2, "least_direct_gap_at": "zone-boundary point k = (0, 0, 0.5)", "band_gap_with_spin_orbit_eV": 4.0, "least_direct_gap_with_spin_orbit_eV": 4.19}, "structure": {"cell": {"a": 5.146, "b": 5.282, "c": 5.587, "alpha": 95.56, "beta": 90.92, "gamma": 108.17}, "sites": [["Ba", "1a", 0, 0, 0], ["V", "1a", 0.3212, 0.7378, 0.4303], ["I", "1a", 0.6686, 0.3813, 0.5684], ["O", "1a", 0.2779, 0.4116, 0.3224], ["O", "1a", 0.4253, 0.0893, 0.6902], ["O", "1a", 0.4903, 0.9201, 0.2235], ["O", "1a", 0.5462, 0.6598, 0.6959], ["O", "1a", 0.9248, 0.4423, 0.8134], ["O", "1a", 0.9971, 0.7578, 0.4168]], "relaxed_in": "r²SCAN", "starting_structure": "a calculated one from the Alexandria database"}, "ground_state": {"method": "r²SCAN", "program": "dft", "energy_above_hull_meV_per_atom": 63, "band_gap_eV": 2.99, "band_gap_with_spin_orbit_eV": 2.98, "magnetic_order": "none"}, "notes_on_the_results": {"on_the_method": {"known_error": "In our tests on 35 oxides of early transition metals to which it gave over 4 eV, HSE06's gap was always wider than the measured one, mostly an edge of absorption, by 1.0 eV on average."}}, "run_times": {"this_property": ["HSE06 single point with band energies, 2 runs (9 atoms): 8 s (36 k-points, bands at 3 k-points) and 24 s (64 k-points, bands at 2 k-points) on 16 vCPUs.", "HSE06+SOC single point with band energies (9 atoms, 36 k-points, bands at 3 k-points): 2.8 min on 16 vCPUs (Intel Xeon).", "Together these used 54 vCPU-minutes."]}}